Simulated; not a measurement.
{"formula": "ScFeRh2", "space_group": "Fm-3m", "property": "magnetic moments under pressure", "method": {"name": "r²SCAN, from cells of slightly less and more volume with the shape and atoms relaxed, at 0 K", "program": "dft", "known_error": "In our tests of r²SCAN on three strongly magnetic metals, the net moment's fall with pressure was within 12% of the measured one in two of them, but three times too small in YFe₂, and in 29 crystals whose d ln m/d ln V was 1 or more, another meta-GGA found no magnetic order in half, and typically differed by a factor of two in the rest."}, "notes": ["The remaining notes are on the crystal's structure and ground state.", "r²SCAN puts the magnetic metals Cr, Fe and Co too low in energy beside many of their compounds, so one that has been made can seem unstable, most of all where that element is among its competing phases.", "r²SCAN can give a metal moments that are too large, or that the real one lacks, and can choose the wrong order."], "values": {"log_moment_slope_with_log_volume": 0.36, "hydrostatic_bulk_modulus_GPa": 175}, "structure": {"cell": {"a": 6.194}, "sites": [["Sc", "4a", 0, 0, 0], ["Fe", "4b", 0.5, 0.5, 0.5], ["Rh", "8c", 0.25, 0.25, 0.25]], "relaxed_in": "r²SCAN", "starting_structure": "a calculated one from the Alexandria database"}, "ground_state": {"method": "r²SCAN", "program": "dft", "energy_above_hull_meV_per_atom": 41, "magnetic_order": "ferromagnetic"}, "notes_on_the_results": {"notes": ["With 2% less and more volume (steps of 0.02 in ln V), and the shape and atoms relaxed, in the same magnetic order, the pressure changes by +3.65 and −3.34 GPa, which is a bulk modulus of 175 GPa.", "The integral of the spin density's size, which is 1.29 μB per atom, changes by −0.73% when squeezed and by +0.71% when stretched, so d ln m/d ln V is 0.36. The net moment changes by −0.016 and +0.013 μB per formula unit."]}, "run_times": {"this_property": ["r²SCAN relaxation in a fixed cell, 3 runs (4 atoms, 15×15×15 k-mesh, spin-polarised, 1 step): 4 to 7 s each on 16 vCPUs, summing to 17 s."]}}